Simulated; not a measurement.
{"material": "BaTi₀.₅Ge₀.₅O₃/Ba₀.₅Pb₀.₅Zr₀.₅Ge₀.₅O₃ on SrTiO₃(001)", "family": "junctions of perovskite oxides", "design": {"substrate": "SrTiO3", "face": "001", "first": "BaTi0.5Ge0.5O3", "second": "Ba0.5Pb0.5Zr0.5Ge0.5O3"}, "junction": "BaTi₀.₅Ge₀.₅O₃/Ba₀.₅Pb₀.₅Zr₀.₅Ge₀.₅O₃ on SrTiO₃(001)", "structure": "perovskite", "substrate": "SrTiO₃", "face": "(001)", "method": {"program": "dft", "version": "0.2.0 for most permittivities and relaxations of superlattices", "settings": "PAW at 520 eV. Each layer is relaxed in r²SCAN as a strained bulk crystal. Its band edges are those of a dielectric-dependent hybrid, which is PBE0 with its share of exact exchange set once to the inverse of the layer's electronic permittivity in r²SCAN. r²SCAN adds the shifts from a finer k-mesh and from spin–orbit coupling. The potentials at the atoms of an r²SCAN superlattice line up the two layers, whose middles are held while the interfaces relax, and the barriers are the mean of its two interfaces'."}, "check_against_measurements": {"summary": "The barrier for holes was compared with five measured junctions (Schafranek et al., 2011; Treske et al., 2015; Baniecki et al., 2017; Kim et al., 2019; Hoffmann et al., 2026), which are too few for a verdict. Two of the five are photoemission values that their authors think 0.3 and 0.4 eV too small, and two more junctions were left out since laboratories disagree. Its mean error was 0.58 eV in a value, more than the measured values' mean size of 0.34 eV, and 0.43 eV in a change between two junctions, which beats predicting no change (0.73 eV) only through one of the five. Two barriers calculated as 1.1 eV were measured as 0.16 and 0.30 eV, and one calculated as −0.54 eV as 0.15 eV. HSE06, which hadn't been chosen beforehand, did better on the same five, with 0.37 eV in a value and 0.16 eV in a change. The barrier for electrons did worse than predicting no change, with a mean error of 1.2 eV on six junctions, whose values were derived from valence offsets and gaps, or from tunnelling fits that their authors call underestimates (Kim et al., 2017 and 2019; Cho et al., 2021). Alloys and the gaps are unchecked.", "properties": {"barrier for holes": {"bar": "missed, with too few cases, an error in a change of 0.43 eV, against a bar of 0.35 and 0.73 for predicting no change, and an error in a value of 0.58 eV, against a bar of 0.17", "least_change_taken_as_resolved": "0.75 eV"}}, "failed": {"barrier for electrons": "an error in a change of 0.83 eV, against a bar of 0.13 and 0.27 for predicting no change"}}, "warnings": "An alloy is one small ordered cell, the interfaces are undoped, and the atoms don't vibrate. Whether a layer could be grown, or would relax its strain, separate or take another structure, is untested. Each bulk layer keeps a centre of inversion, so a ferroelectric is calculated unpolarised. The superlattice's free planes can polarise. In five junctions with a titanate, barring their moves in the plane changed the r²SCAN line-up by up to 0.05 eV. Relaxed in the DFT code's r²SCAN, eleven alloys' lattice constants lay from 0.1% below to 0.8% above the interpolated ones, so an alloy's strains can be out by that much. Two B cations in equal amounts are in rock-salt order, whose gap may be far from a random alloy's. The layers share an AO plane at one interface and a BO₂ plane at the other, and the barriers are the mean of the two. Those planes leave no charge even where the cations' valences differ, so any electron gas is left out.", "definitions": "The barrier for electrons is the second layer's conduction edge less the first's, and that for holes is the first's valence edge less the second's. Of the four methods, the last is the result, and the only one that the check against measurements speaks of. The substrate only sets the lattice in the plane. Strain is positive under tension, against a lattice that in an alloy is interpolated linearly between calculated ones.", "barriers_from_the_first_layer_into_the_second_eV": {"r²SCAN": {"electrons": 1.194, "holes": -0.333}, "HSE06": {"electrons": 1.027, "holes": -0.633}, "dielectric-dependent hybrid": {"electrons": 1.035, "holes": -0.573}, "that hybrid with spin–orbit coupling": {"electrons": 0.354, "holes": -0.58}}, "calculated_alignment": "staggered (type II)", "layers": [{"material": "BaTi₀.₅Ge₀.₅O₃", "is_an_ordered_model_of_an_alloy": true, "strains_along_the_cell_vectors_in_the_plane_percent": [-1.27, -1.27], "principal_strains_in_the_plane_percent": [-1.27, -1.27], "strain_along_the_growth_percent": 0.84, "mean_bonds_A": {"Ti–O": 1.994, "Ge–O": 1.94}, "mean_B_O_B_angles_degrees": {"in the plane": 180.0, "across the plane": 180.0}, "electronic_permittivity_r2scan": 5.16, "share_of_exact_exchange": 0.194, "orbitals_of_the_edges_r2scan": {"valence": {"O 2p": 1.0}, "conduction": {"O 2p": 0.107, "Ti 3d": 0.857, "Ba 5s": 0.006, "Ba 6s": 0.03}}, "gap_eV": {"r²SCAN": 3.036, "HSE06": 4.191, "dielectric-dependent hybrid": 4.409, "that hybrid with spin–orbit coupling": 4.408}, "structure_before_relaxing_A": {"symbols": ["O", "O", "O", "O", "O", "O", "O", "O", "O", "O", "O", "O", "Ti", "Ge", "Ge", "Ti", "Ba", "Ba", "Ba", "Ba"], "cell": [[5.524, 0.0, 0.0], [0.0, 5.524, 0.0], [0.0, 0.0, 7.97286]], "positions": [[1.2429, 1.5191, -0.199335], [4.0049, 1.2429, 0.199335], [1.5191, 4.2811, -0.199335], [4.2811, 4.0049, 0.199335], [0.276182, 0.0, 1.993215], [2.485818, 2.762, 1.993215], [1.2429, 1.5191, 4.185765], [4.0049, 1.2429, 3.787095], [1.5191, 4.2811, 4.185765], [4.2811, 4.0049, 3.787095], [-0.276182, 0.0, 5.979645], [3.038182, 2.762, 5.979645], [0.0, 0.0, 0.0], [2.762, 2.762, 0.0], [0.0, 0.0, 3.98643], [2.762, 2.762, 3.98643], [2.762, 0.0, 1.993215], [0.0, 2.762, 1.993215], [2.762, 0.0, 5.979645], [0.0, 2.762, 5.979645]]}, "structure_after_relaxing_A": {"symbols": ["O", "O", "O", "O", "O", "O", "O", "O", "O", "O", "O", "O", "Ti", "Ge", "Ge", "Ti", "Ba", "Ba", "Ba", "Ba"], "cell": [[5.524, 0.0, 0.0], [0.0, 5.524, 0.0], [1.5e-05, 0.0, 7.978384]], "positions": [[1.401869, 1.401851, 7.978392], [4.122149, 1.401855, -7e-06], [1.401866, 4.122145, 7.978391], [4.122145, 4.122149, -8e-06], [1e-05, -3e-06, 2.017014], [2.761998, 2.761997, 1.972178], [1.360156, 1.360145, 3.989185], [4.163862, 1.360149, 3.9892], [1.360153, 4.163851, 3.989184], [4.163859, 4.163855, 3.989199], [5.524005, 3e-06, 5.96137], [2.762017, 2.762003, 6.006206], [-0.0, -0.0, -0.0], [2.762, 2.762, -0.0], [7e-06, -0.0, 3.989192], [2.762007, 2.762, 3.989192], [2.762009, 1e-06, 1.994601], [-1e-06, 2.762001, 1.994591], [2.762006, -1e-06, 5.983783], [1.6e-05, 2.761999, 5.983793]]}}, {"material": "Ba₀.₅Pb₀.₅Zr₀.₅Ge₀.₅O₃", "is_an_ordered_model_of_an_alloy": true, "strains_along_the_cell_vectors_in_the_plane_percent": [-2.93, -2.93], "principal_strains_in_the_plane_percent": [-2.93, -2.93], "strain_along_the_growth_percent": 2.18, "mean_bonds_A": {"Zr–O": 2.076, "Ge–O": 1.899}, "mean_B_O_B_angles_degrees": {"in the plane": 179.6, "across the plane": 179.9}, "electronic_permittivity_r2scan": 5.14, "share_of_exact_exchange": 0.195, "orbitals_of_the_edges_r2scan": {"valence": {"O 2p": 0.758, "Pb 6s": 0.238}, "conduction": {"O 2s": 0.072, "O 2p": 0.046, "Zr 4d": 0.414, "Ge 4p": 0.038, "Ba 6s": 0.012, "Ba 5p": 0.007, "Pb 6p": 0.401}}, "gap_eV": {"r²SCAN": 3.896, "HSE06": 4.584, "dielectric-dependent hybrid": 4.871, "that hybrid with spin–orbit coupling": 4.183}, "structure_before_relaxing_A": {"symbols": ["O", "O", "O", "O", "O", "O", "O", "O", "O", "O", "O", "O", "Zr", "Ge", "Ge", "Zr", "Ba", "Pb", "Ba", "Pb"], "cell": [[5.524, 0.0, 0.0], [0.0, 5.524, 0.0], [0.0, 0.0, 8.193112]], "positions": [[1.2429, 1.5191, -0.204835], [4.0049, 1.2429, 0.204835], [1.5191, 4.2811, -0.204835], [4.2811, 4.0049, 0.204835], [0.27619, 0.0, 2.048278], [2.48581, 2.762, 2.048278], [1.2429, 1.5191, 4.301391], [4.0049, 1.2429, 3.891721], [1.5191, 4.2811, 4.301391], [4.2811, 4.0049, 3.891721], [-0.27619, 0.0, 6.144834], [3.03819, 2.762, 6.144834], [0.0, 0.0, 0.0], [2.762, 2.762, 0.0], [0.0, 0.0, 4.096556], [2.762, 2.762, 4.096556], [2.762, 0.0, 2.048278], [0.0, 2.762, 2.048278], [2.762, 0.0, 6.144834], [0.0, 2.762, 6.144834]]}, "structure_after_relaxing_A": {"symbols": ["O", "O", "O", "O", "O", "O", "O", "O", "O", "O", "O", "O", "Zr", "Ge", "Ge", "Zr", "Ba", "Pb", "Ba", "Pb"], "cell": [[5.524, 0.0, 0.0], [0.0, 5.524, 0.0], [-0.002251, -0.000586, 8.22342]], "positions": [[1.440632, 1.452473, 8.222227], [4.080133, 1.452076, 0.000661], [1.441616, 4.071338, 8.222759], [4.081117, 4.070941, 0.001194], [0.000324, 0.000907, 2.131566], [2.759161, 2.761477, 1.980163], [1.308255, 1.318373, 4.112714], [4.213383, 1.318262, 4.111549], [1.308366, 4.205152, 4.111872], [4.213494, 4.205041, 4.110706], [5.521425, -0.001493, 6.091854], [2.762587, 2.761937, 6.243257], [0.0, 0.0, -0.0], [2.762, 2.762, -0.0], [-0.001126, -0.000293, 4.11171], [2.760874, 2.761707, 4.11171], [2.761885, -0.000333, 2.055861], [0.001136, 2.761096, 2.055886], [2.759863, -0.000252, 6.16756], [-0.003387, 2.762318, 6.167535]]}}], "superlattice": {"thicknesses_A": {"Ba₀.₅Pb₀.₅Zr₀.₅Ge₀.₅O₃": 22.6, "BaTi₀.₅Ge₀.₅O₃": 25.9}, "atoms_held": [1, 3, 6, 8, 11, 14, 17, 20, 23, 26, 29, 31, 34, 36, 39, 42, 45, 48, 51, 53, 56, 59, 63, 66, 70, 73, 76, 79, 82, 85, 89, 92, 95, 98, 102, 105, 108, 111, 115, 118], "structure_before_relaxing_A": {"symbols": ["O", "O", "O", "O", "O", "O", "O", "O", "O", "O", "O", "O", "O", "O", "O", "O", "O", "O", "O", "O", "O", "O", "O", "O", "O", "O", "O", "O", "O", "O", "O", "O", "O", "Zr", "Zr", "Zr", "Ge", "Ge", "Ge", "Ge", "Ge", "Zr", "Zr", "Zr", "Ba", "Ba", "Ba", "Pb", "Pb", "Pb", "Ba", "Ba", "Pb", "Pb", "Pb", "O", "O", "O", "O", "O", "O", "O", "O", "O", "O", "O", "O", "O", "O", "O", "O", "O", "O", "O", "O", "O", "O", "O", "O", "O", "O", "O", "O", "O", "O", "O", "O", "O", "O", "O", "O", "O", "O", "O", "Ti", "Ti", "Ti", "Ge", "Ge", "Ge", "Ge", "Ge", "Ge", "Ge", "Ti", "Ti", "Ti", "Ba", "Ba", "Ba", "Ba", "Ba", "Ba", "Ba", "Ba", "Ba", "Ba", "Ba", "Ba", "Ba"], "cell": [[5.524, 0.0, 0.0], [0.0, 5.524, 0.0], [-0.006141, -0.001612, 48.544153]], "positions": [[1.436742, 1.451447, 48.54296], [1.440632, 1.452473, 8.222227], [1.438381, 1.451887, 16.445647], [4.077882, 1.45149, 8.224081], [4.075631, 1.450904, 16.447501], [1.437726, 4.070312, 48.543492], [1.441616, 4.071338, 8.222759], [1.439365, 4.070752, 16.446179], [4.078866, 4.070355, 8.224614], [4.076615, 4.069769, 16.448034], [0.000324, 0.000907, 2.131566], [5.522073, 0.000321, 10.354986], [5.519822, -0.000265, 18.578406], [2.759161, 2.761477, 1.980163], [2.75691, 2.760891, 10.203583], [2.754659, 2.760305, 18.427003], [1.308255, 1.318373, 4.112714], [1.306004, 1.317787, 12.336134], [1.303753, 1.317201, 20.559554], [4.213383, 1.318262, 4.111549], [4.211132, 1.317676, 12.334969], [4.208881, 1.31709, 20.558389], [1.308366, 4.205152, 4.111872], [1.306115, 4.204566, 12.335292], [1.303864, 4.20398, 20.558712], [4.213494, 4.205041, 4.110706], [4.211243, 4.204455, 12.334126], [4.208992, 4.203869, 20.557546], [5.521425, 5.522507, 6.091854], [5.519174, 5.521921, 14.315274], [2.762587, 2.761937, 6.243257], [2.760336, 2.761351, 14.466677], [2.758085, 2.760765, 22.690097], [0.0, -0.0, -0.0], [5.521749, 5.523414, 8.22342], [5.519498, 5.522828, 16.44684], [2.759749, 2.761414, 8.22342], [2.757498, 2.760828, 16.44684], [5.522874, 5.523707, 4.11171], [5.520623, 5.523121, 12.33513], [5.518372, 5.522535, 20.55855], [2.760874, 2.761707, 4.11171], [2.758623, 2.761121, 12.33513], [2.756372, 2.760535, 20.55855], [2.761885, 5.523667, 2.055861], [2.759634, 5.523081, 10.279281], [2.757383, 5.522495, 18.502701], [0.001136, 2.761096, 2.055886], [-0.001115, 2.76051, 10.279306], [5.520634, 2.759924, 18.502726], [2.759863, 5.523748, 6.16756], [2.757612, 5.523162, 14.39098], [5.520613, 2.762318, 6.167535], [5.518362, 2.761732, 14.390955], [5.516111, 2.761146, 22.614375], [1.395668, 1.400239, 24.609009], [1.395683, 1.400239, 32.587393], [1.395698, 1.400239, 40.565777], [4.115963, 1.400243, 24.608994], [4.115978, 1.400243, 32.587378], [4.115993, 1.400243, 40.565762], [4.116008, 1.400243, 48.544146], [1.395665, 4.120533, 24.609008], [1.39568, 4.120533, 32.587392], [1.395695, 4.120533, 40.565776], [4.115959, 4.120538, 24.608993], [4.115974, 4.120537, 32.587377], [4.115989, 4.120538, 40.565761], [4.116004, 4.120538, 48.544145], [5.517824, 5.522386, 26.626015], [5.517839, 5.522386, 34.604399], [5.517854, 5.522386, 42.582783], [2.755812, 2.760386, 26.581179], [2.755827, 2.760386, 34.559563], [2.755842, 2.760386, 42.537947], [1.35397, 1.358533, 28.598186], [1.353985, 1.358533, 36.57657], [1.354, 1.358533, 44.554954], [4.157676, 1.358538, 28.598201], [4.157691, 1.358538, 36.576585], [4.157706, 1.358538, 44.554969], [1.353967, 4.16224, 28.598185], [1.353982, 4.16224, 36.576569], [1.353997, 4.16224, 44.554953], [4.157673, 4.162243, 28.5982], [4.157688, 4.162243, 36.576584], [4.157703, 4.162243, 44.554968], [5.517804, 5.522392, 22.591987], [5.517819, 5.522392, 30.570371], [5.517834, 5.522392, 38.548755], [5.517849, 5.522392, 46.527139], [2.755831, 2.760392, 30.615207], [2.755846, 2.760392, 38.593591], [2.755861, 2.760392, 46.571975], [5.517814, 5.522389, 24.609001], [5.517829, 5.522389, 32.587385], [5.517844, 5.522389, 40.565769], [2.755814, 2.760388, 24.609001], [2.755829, 2.760388, 32.587385], [2.755844, 2.760388, 40.565769], [2.762, 2.762, 0.0], [5.517821, 5.522389, 28.598193], [5.517836, 5.522389, 36.576577], [5.517851, 5.522389, 44.554961], [2.755821, 2.760388, 28.598193], [2.755836, 2.760388, 36.576577], [2.755851, 2.760388, 44.554961], [2.755823, 5.52239, 26.603602], [2.755838, 5.52239, 34.581986], [2.755853, 5.52239, 42.56037], [5.517813, 2.76039, 26.603592], [5.517828, 2.76039, 34.581976], [5.517843, 2.76039, 42.56036], [2.755805, 5.522388, 22.6144], [2.75582, 5.522388, 30.592784], [2.755835, 5.522388, 38.571168], [2.75585, 5.522388, 46.549552], [5.51783, 2.760388, 30.592794], [5.517845, 2.760388, 38.571178], [5.51786, 2.760387, 46.549562]]}, "structure_after_relaxing_A": {"symbols": ["O", "O", "O", "O", "O", "O", "O", "O", "O", "O", "O", "O", "O", "O", "O", "O", "O", "O", "O", "O", "O", "O", "O", "O", "O", "O", "O", "O", "O", "O", "O", "O", "O", "Zr", "Zr", "Zr", "Ge", "Ge", "Ge", "Ge", "Ge", "Zr", "Zr", "Zr", "Ba", "Ba", "Ba", "Pb", "Pb", "Pb", "Ba", "Ba", "Pb", "Pb", "Pb", "O", "O", "O", "O", "O", "O", "O", "O", "O", "O", "O", "O", "O", "O", "O", "O", "O", "O", "O", "O", "O", "O", "O", "O", "O", "O", "O", "O", "O", "O", "O", "O", "O", "O", "O", "O", "O", "O", "O", "Ti", "Ti", "Ti", "Ge", "Ge", "Ge", "Ge", "Ge", "Ge", "Ge", "Ti", "Ti", "Ti", "Ba", "Ba", "Ba", "Ba", "Ba", "Ba", "Ba", "Ba", "Ba", "Ba", "Ba", "Ba", "Ba"], "cell": [[5.524, 0.0, 0.0], [0.0, 5.524, 0.0], [-0.006141, -0.001612, 48.544153]], "positions": [[1.442496, 1.449286, 48.581927], [1.440632, 1.452473, 8.222227], [1.441252, 1.449948, 16.448348], [4.077882, 1.45149, 8.224081], [4.07663, 1.45225, 16.449522], [1.441425, 4.070022, 48.581993], [1.441616, 4.071338, 8.222759], [1.439003, 4.06975, 16.448608], [4.078866, 4.070355, 8.224614], [4.074482, 4.071968, 16.449847], [-0.001417, 9.5e-05, 2.162667], [5.522073, 0.000321, 10.354986], [5.519777, -0.000702, 18.579912], [2.76555, 2.761524, 2.011441], [2.75691, 2.760891, 10.203583], [2.7563, 2.760864, 18.438324], [1.307712, 1.318562, 4.132028], [1.306004, 1.317787, 12.336134], [1.303951, 1.311879, 20.565255], [4.213631, 1.319109, 4.131471], [4.211132, 1.317676, 12.334969], [4.209614, 1.31133, 20.564814], [1.307836, 4.20475, 4.131755], [1.306115, 4.204566, 12.335292], [1.304463, 4.210393, 20.564964], [4.213839, 4.20389, 4.131279], [4.211243, 4.204455, 12.334126], [4.210153, 4.210081, 20.56479], [5.52154, 5.523277, 6.100977], [5.519174, 5.521921, 14.315274], [2.761421, 2.761633, 6.255543], [2.760336, 2.761351, 14.466677], [2.756802, 2.760792, 22.699286], [-0.000431, -0.000185, 0.046161], [5.521749, 5.523414, 8.22342], [5.519728, 5.523038, 16.447249], [2.759749, 2.761414, 8.22342], [2.757816, 2.761023, 16.450709], [5.522351, 5.52358, 4.133833], [5.520623, 5.523121, 12.33513], [5.5191, 5.522911, 20.54311], [2.759838, 2.761587, 4.133758], [2.758623, 2.761121, 12.33513], [2.757142, 2.760911, 20.567121], [2.760527, 5.523738, 2.080747], [2.759634, 5.523081, 10.279281], [2.75764, 5.522941, 18.506489], [-0.00704, 2.761198, 2.093702], [-0.001115, 2.76051, 10.279306], [5.520179, 2.760636, 18.530298], [2.760219, 5.523489, 6.178375], [2.757612, 5.523162, 14.39098], [5.521331, 2.761489, 6.183884], [5.518362, 2.761732, 14.390955], [5.518624, 2.760641, 22.714408], [1.38624, 1.407575, 24.592114], [1.395683, 1.400239, 32.587393], [1.393076, 1.397758, 40.551822], [4.126984, 1.40767, 24.592159], [4.115978, 1.400243, 32.587378], [4.118435, 1.39768, 40.551825], [4.070348, 1.450734, 48.581753], [1.386101, 4.113697, 24.59211], [1.39568, 4.120533, 32.587392], [1.393083, 4.122986, 40.551802], [4.126852, 4.113843, 24.592196], [4.115974, 4.120537, 32.587377], [4.118432, 4.123043, 40.551825], [4.069111, 4.070773, 48.581951], [5.518307, 5.522596, 26.645205], [5.517839, 5.522386, 34.604399], [5.517752, 5.522329, 42.570986], [2.75633, 2.760613, 26.557586], [2.755827, 2.760386, 34.559563], [2.755667, 2.760333, 42.502161], [1.359083, 1.362207, 28.598648], [1.353985, 1.358533, 36.57657], [1.355316, 1.359508, 44.529915], [4.15323, 1.36217, 28.598624], [4.157691, 1.358538, 36.576585], [4.156163, 1.359591, 44.529824], [1.359072, 4.158887, 28.598642], [1.353982, 4.16224, 36.576569], [1.355249, 4.1611, 44.529899], [4.153226, 4.158886, 28.598633], [4.157688, 4.162243, 36.576584], [4.15615, 4.16106, 44.529872], [5.518588, 5.522759, 22.623263], [5.518005, 5.522466, 30.567443], [5.517834, 5.522392, 38.548755], [5.51761, 5.522377, 46.455998], [2.756017, 2.760453, 30.612529], [2.755846, 2.760392, 38.593591], [2.75595, 2.760252, 46.519948], [5.518339, 5.522665, 24.562433], [5.517829, 5.522389, 32.587385], [5.517742, 5.522349, 40.546832], [2.756357, 2.760674, 24.62007], [2.755829, 2.760388, 32.587385], [2.755701, 2.760349, 40.563164], [2.761485, 2.761757, 0.050251], [5.518123, 5.522529, 28.583127], [5.517836, 5.522389, 36.576577], [5.51769, 5.522322, 44.512501], [2.756119, 2.76053, 28.613161], [2.755836, 2.760388, 36.576577], [2.755741, 2.760309, 44.548327], [2.75629, 5.522614, 26.603776], [2.755838, 5.52239, 34.581986], [2.755661, 5.522366, 42.537124], [5.518299, 2.760596, 26.604464], [5.517828, 2.76039, 34.581976], [5.517793, 2.760331, 42.538041], [2.756575, 5.52284, 22.623107], [2.755967, 5.522462, 30.592438], [2.755835, 5.522388, 38.571168], [2.755528, 5.522338, 46.496032], [5.518007, 2.760457, 30.592065], [5.517845, 2.760388, 38.571178], [5.517644, 2.760261, 46.504672]]}}, "run_times": ["r²SCAN relaxation of a strained layer in the DFT code, 4 runs (20 atoms): 24 to 79 s each on 16 vCPUs (AMD EPYC, Intel Xeon).", "r²SCAN bands and permittivity of a strained layer in the DFT code, 2 runs (20 atoms): 39 to 104 s each on 16 vCPUs (AMD EPYC).", "r²SCAN, HSE06, dielectric-dependent hybrid and spin–orbit levels of a strained layer in the DFT code, 2 runs (20 atoms): 67 to 282 s each on 16 vCPUs (AMD EPYC, Intel Xeon).", "r²SCAN relaxation of the superlattice (120 atoms): 295 s on 16 vCPUs (Intel Xeon)."]}